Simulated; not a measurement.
{"conductor": "Mo (bcc)", "boundary": "Σ3 (112)[1-10] symmetric tilt boundary (the coherent twin)", "disorientation_deg": 60.0, "guest": "Zn", "series": ["The resistance that guests add to the Σ3 (112)[1-10] symmetric tilt boundary of Mo (bcc)", "The resistance that Zn adds to conductors' grain boundaries"], "method": "Landauer transmission at zero bias between two semi-infinite perfect crystals, from plane-wave PAW DFT in our DFT code, in r²SCAN, PBEsol and LAK (the meta-GGA of Lebeda, Aschebrock and Kümmel), all on one structure. The junction's potential comes from a slab of 39 atoms, with about 15 Å or more of each crystal, k-points that span 38 Å or more, a Gaussian smearing of 0.1 eV and no search for lower electronic states. Each crystal's potential comes from a bulk run of its own. The plane waves fade out smoothly around 450 eV in r²SCAN, 300 eV in PBEsol and 570 eV in LAK. The conductance per area, G, is averaged over the electrons' energies at 300 K, with the atoms at rest, and is summed over 2,053 inequivalent k-points in r²SCAN, which the program refined. With G₁ and G₂ the perfect crystals' ballistic conductances, the specific resistance is 1/G − (1/G₁ + 1/G₂)/2, a formula that takes the arriving electrons' directions to be randomised. 1 fΩ m² is 10⁻¹⁵ Ω m². Those sizes and methods are of the cell with 8.22 guests per nm². The clean boundary has the same cutoffs, in its own repeat.", "structure_found_by": "The clean boundary is flat, ordered and at 0 K. 3,682 trials on interatomic potentials, ranked by the learned potential PET-MAD, proposed its forms. r²SCAN relaxed the best in a periodic bicrystal, whose boundaries are about 13 Å apart, and this is the lowest that ended soundly, or the simplest that ties with it. It was then set between two perfect crystals at r²SCAN's lattice, which were held at the offset of that bicrystal's grains, and r²SCAN relaxed the 19 Å between them again, in a slab with about 7 Å or more of each. At 1.37 guests per nm², a learned potential proposed the guest's sites, r²SCAN relaxed 3 of them, and the lowest sound one was taken. Each denser cell starts from that site in a smaller repeat, with no new search, so it needn't be the lowest form at its coverage, and whether it would form wasn't calculated. Every cell was relaxed as a bicrystal with guests at one of its two boundaries, whose grains could part and slide, and then between perfect crystals as the clean one was. The guests are an ordered array, and not a random one. The dilute guest had no moment over 0.1 μB, so no cell has spin.", "tests": "On 15 ordered grain boundaries in 11 conductors, 25 Å of each crystal in the slab changed the resistance by at most 0.5%. Relaxing a region about 10 Å thicker around each of those boundaries changed its resistance by at most 2%. As a second code, SIESTA with TBtrans repeated 200 of our smaller ordered boundaries in PBEsol, on the same structures and by the same formula. Of those, 95 had a guest, and 183 were drawn at random. It gave no result on 2 more. Our DFT code's whole resistance differed from SIESTA's by a median 1.3%, and by at most 20%. In seven null tests, in which the guest was the host's own atom in a shaken supercell, the resistance came within 1.5% of the clean boundary's, and our margin for a real change is twice that. Without the refined run, what the guests add in the main method moved by a median 0.2% of the clean boundary's resistance, and by at most 3%, in 51 cells of 19 cases. A null test at copper's coherent twin was then 3.6% off, so without that run the margin is 7% at a boundary that reflects under a tenth.", "lab_check": "We found no usable measurement of what a known amount of an impurity adds to a boundary's resistance. On elemental metals' clean boundaries this method missed its lab check, as in earlier studies, since real polycrystals resisted up to several times as much.", "the_dilute_site": {"about": "In r²SCAN, PBEsol and RPBE, on r²SCAN's structures, scaled to each method's lattice, at a fixed length and at 0 K. A negative energy favours the boundary over the guest's lowest site in the bulk. In 20 tests, twice the area moved such an energy by about 0.04 eV on average (3 to 6% of the mean size), and by 0.2 eV at most. The lab check above isn't of these energies.", "sort": "in place of Mo", "distance_from_the_boundary's_plane_A": 1.38, "segregation_energy_eV": {"r²SCAN": -0.2, "PBEsol": -0.16, "RPBE": -0.16}}, "by_coverage": [{"guests_per_nm2": 1.37, "guests'_spacing_along_their_rows_and_between_those_A": [8.9, 8.2], "doubts": ["Some of these results are doubtful; see the notes after them."], "results": {"r²SCAN": {"specific_resistance_fOhm_m2": 0.733, "conductance_per_fOhm_m2": 0.6382, "perfect_crystal's_ballistic_conductance_per_fOhm_m2": 1.2, "percent_of_channels_reflected": 46.8, "program's_estimate_of_the_k_sum's_error_in_the_conductance_percent": 0.8}, "PBEsol": {"specific_resistance_fOhm_m2": 0.71, "conductance_per_fOhm_m2": 0.6595, "perfect_crystal's_ballistic_conductance_per_fOhm_m2": 1.24, "percent_of_channels_reflected": 46.8, "program's_estimate_of_the_k_sum's_error_in_the_conductance_percent": 0.8}, "LAK": {"specific_resistance_fOhm_m2": 0.764, "conductance_per_fOhm_m2": 0.6129, "perfect_crystal's_ballistic_conductance_per_fOhm_m2": 1.15, "percent_of_channels_reflected": 46.8, "program's_estimate_of_the_k_sum's_error_in_the_conductance_percent": 0.8}}, "clean_boundary's_specific_resistance_fOhm_m2": {"r²SCAN": 0.66, "PBEsol": 0.648, "LAK": 0.676}, "added_resistance_fOhm_m2": {"r²SCAN": 0.073, "PBEsol": 0.062, "LAK": 0.088}, "added_as_percent_of_the_clean": {"r²SCAN": 11, "PBEsol": 10, "LAK": 13}, "agreement": "All 3 methods with a value have it raise the resistance, by 10% to 13%.", "in_r²SCAN": {"guest's_neighbours_within_1.25_times_its_shortest_bonds_A": {"Mo": [2.69, 2.72, 2.72, 2.72, 2.76, 2.77, 2.82, 2.82, 3.04, 3.1, 3.1, 3.1, 3.1]}, "widening_over_the_clean_boundary_A": -0.02, "grains'_slide_from_the_start_A": 0.08, "largest_change_in_a_distance_under_3.5_A_from_the_start_A": 0.03, "guest's_Bader_charge_e": -0.2}, "notes_on_the_results": {"doubts": ["In r²SCAN and PBEsol and LAK this cell or the clean one lacks the second, refined self-consistent run, so their difference is less sure.", "In the transmission's longer slab r²SCAN leaves a force of 0.12 eV/Å on a relaxed atom."]}}, {"guests_per_nm2": 2.74, "guests'_spacing_along_their_rows_and_between_those_A": [5.2, 7.0], "doubts": ["Some of these results are doubtful; see the notes after them."], "results": {"r²SCAN": {"specific_resistance_fOhm_m2": 0.826, "conductance_per_fOhm_m2": 0.6026, "perfect_crystal's_ballistic_conductance_per_fOhm_m2": 1.2, "percent_of_channels_reflected": 49.8, "program's_estimate_of_the_k_sum's_error_in_the_conductance_percent": 0.7}, "PBEsol": {"specific_resistance_fOhm_m2": 0.802, "conductance_per_fOhm_m2": 0.6212, "perfect_crystal's_ballistic_conductance_per_fOhm_m2": 1.24, "percent_of_channels_reflected": 49.8, "program's_estimate_of_the_k_sum's_error_in_the_conductance_percent": 0.7}, "LAK": {"specific_resistance_fOhm_m2": 0.859, "conductance_per_fOhm_m2": 0.5793, "perfect_crystal's_ballistic_conductance_per_fOhm_m2": 1.15, "percent_of_channels_reflected": 49.8, "program's_estimate_of_the_k_sum's_error_in_the_conductance_percent": 0.7}}, "clean_boundary's_specific_resistance_fOhm_m2": {"r²SCAN": 0.66, "PBEsol": 0.648, "LAK": 0.676}, "added_resistance_fOhm_m2": {"r²SCAN": 0.165, "PBEsol": 0.154, "LAK": 0.183}, "added_as_percent_of_the_clean": {"r²SCAN": 25, "PBEsol": 24, "LAK": 27}, "agreement": "All 3 methods with a value have it raise the resistance, by 24% to 27%.", "in_r²SCAN": {"guest's_neighbours_within_1.25_times_its_shortest_bonds_A": {"Mo": [2.68, 2.71, 2.72, 2.73, 2.76, 2.76, 2.83, 2.86, 3.02, 3.07, 3.08, 3.1, 3.1]}, "widening_over_the_clean_boundary_A": -0.04, "grains'_slide_from_the_start_A": 0.15, "largest_change_in_a_distance_under_3.5_A_from_the_start_A": 0.12, "guest's_Bader_charge_e": -0.18}, "notes_on_the_results": {"doubts": ["In r²SCAN and PBEsol and LAK this cell or the clean one lacks the second, refined self-consistent run, so their difference is less sure.", "In the transmission's longer slab r²SCAN leaves a force of 0.12 eV/Å on a relaxed atom."]}}, {"guests_per_nm2": 8.22, "guests'_spacing_along_their_rows_and_between_those_A": [2.7, 4.5], "doubts": ["Some of these results are doubtful; see the notes after them."], "results": {"r²SCAN": {"specific_resistance_fOhm_m2": 1.06, "conductance_per_fOhm_m2": 0.5285, "perfect_crystal's_ballistic_conductance_per_fOhm_m2": 1.2, "percent_of_channels_reflected": 55.9, "program's_estimate_of_the_k_sum's_error_in_the_conductance_percent": 0.7}, "PBEsol": {"specific_resistance_fOhm_m2": 1.02, "conductance_per_fOhm_m2": 0.5485, "perfect_crystal's_ballistic_conductance_per_fOhm_m2": 1.24, "percent_of_channels_reflected": 55.8, "program's_estimate_of_the_k_sum's_error_in_the_conductance_percent": 0.7}, "LAK": {"specific_resistance_fOhm_m2": 1.12, "conductance_per_fOhm_m2": 0.5026, "perfect_crystal's_ballistic_conductance_per_fOhm_m2": 1.15, "percent_of_channels_reflected": 56.5, "program's_estimate_of_the_k_sum's_error_in_the_conductance_percent": 0.7}}, "clean_boundary's_specific_resistance_fOhm_m2": {"r²SCAN": 0.66, "PBEsol": 0.648, "LAK": 0.676}, "added_resistance_fOhm_m2": {"r²SCAN": 0.398, "PBEsol": 0.368, "LAK": 0.447}, "added_as_percent_of_the_clean": {"r²SCAN": 60, "PBEsol": 57, "LAK": 66}, "agreement": "All 3 methods with a value have it raise the resistance, by 57% to 66%.", "in_r²SCAN": {"guest's_neighbours_within_1.25_times_its_shortest_bonds_A": {"Mo": [2.65, 2.7, 2.7, 2.75, 2.84, 2.84, 3.01, 3.01, 3.02, 3.22, 3.22], "Zn": [2.73, 2.73]}, "widening_over_the_clean_boundary_A": -0.09, "grains'_slide_from_the_start_A": 0.19, "largest_change_in_a_distance_under_3.5_A_from_the_start_A": 0.2, "guest's_Bader_charge_e": -0.13}, "notes_on_the_results": {"doubts": ["In r²SCAN and PBEsol and LAK this cell or the clean one lacks the second, refined self-consistent run, so their difference is less sure.", "In the transmission's longer slab r²SCAN leaves a force of 0.12 eV/Å on a relaxed atom."]}}], "the_boundary": {"about": "In r²SCAN, for the clean boundary in the periodic bicrystal. A bond joins atoms within 3.8 Å. An atom is disturbed if its neighbours lie, as a root mean square, over a tenth of the shortest bond from their places in either grain.", "lattice_constants_A": [3.151, 3.151, 3.151], "energy_J_m2": 0.627, "excess_volume_A3_per_A2": 0.07, "repeat's_area_A2": 12.2, "the_boundary's_plane_is": "a mirror", "disturbed_atoms_per_nm2": 24.7, "net_bonds_missing_per_nm2": 8.2, "shortest_distances_A": {"bicrystal": {"Mo–Mo": 2.69}, "bulk": {"Mo–Mo": 2.73}}}, "structure_at_8.22_guests_per_nm2": {"guest's_place_among_the_atoms_between_counted_from_0": 6, "repeat_in_the_plane_A": [[4.4559, 0.0, 0.0], [0.0, 2.7287, 0.0]], "lower_crystal": {"fills_the_heights_below_A": 3.257, "vectors_A": [[0.0, 2.7287, 0.0], [-4.4559, 0.0, 0.0], [2.2279, -0.9096, 1.2863]], "atoms_A": [["Mo", -0.006, 1.336, 6.473]]}, "atoms_between_A": [["Mo", 4.45, 0.433, 3.906], ["Mo", 2.222, 2.262, 5.189], ["Mo", 4.45, 1.332, 6.484], ["Mo", 2.222, 0.437, 7.737], ["Mo", 4.449, 2.222, 9.045], ["Mo", 2.221, 1.361, 10.281], ["Zn", 4.449, 0.567, 11.575], ["Mo", 2.221, 2.112, 12.88], ["Mo", 4.449, 0.247, 14.207], ["Mo", 2.221, 1.169, 15.483], ["Mo", 4.449, 2.063, 16.745], ["Mo", 2.221, 0.255, 18.043], ["Mo", 4.449, 1.148, 19.326], ["Mo", 2.221, 2.064, 20.618], ["Mo", 4.449, 0.254, 21.896]], "upper_crystal": {"fills_the_heights_above_A": 22.538, "vectors_A": [[0.0, -2.7287, 0.0], [4.4559, 0.0, 0.0], [-2.2279, 0.9096, 1.2863]], "atoms_A": [["Mo", -0.007, 1.155, 19.322]]}}, "run_times": ["r²SCAN relaxation between two leads, in our DFT code, 2 runs (25 atoms): 26 to 171 s each on 16 vCPUs (AMD EPYC, Intel Xeon).", "r²SCAN relaxation of a bicrystal and its third vector, in our DFT code (120 atoms): 122 s on 32 vCPUs (Intel Xeon).", "r²SCAN relaxation of a bicrystal and its third vector, in our DFT code (120 atoms): 13 s on one H200.", "r²SCAN relaxation between two leads, in our DFT code, 2 runs (75 to 150 atoms): 71 to 275 s each on 32 vCPUs (AMD EPYC).", "r²SCAN transmission in our DFT code, 2 runs (117 to 234 atoms): 1,381 to 7,663 s each on 32 vCPUs (AMD EPYC).", "PBEsol transmission in our DFT code, 2 runs (117 to 234 atoms): 1,051 to 5,582 s each on 32 vCPUs (AMD EPYC).", "LAK transmission in our DFT code, 2 runs (117 to 234 atoms): 3,447 to 33,495 s each on 32 vCPUs (AMD EPYC 9755, Intel Xeon).", "r²SCAN transmission in our DFT code, 2 runs (39 atoms): 215 to 795 s each on 16 vCPUs (AMD EPYC, Intel Xeon 6975P-C).", "PBEsol transmission in our DFT code, 2 runs (39 atoms): 311 to 543 s each on 16 vCPUs (AMD EPYC, Intel Xeon).", "LAK transmission in our DFT code, 2 runs (39 atoms): 343 to 1,277 s each on 16 vCPUs (AMD EPYC, AMD EPYC 9755).", "r²SCAN relaxation of a bicrystal and its third vector, in our DFT code, 4 runs (20 to 60 atoms): 15 to 97 s each on 16 vCPUs (AMD EPYC, Intel Xeon)."]}